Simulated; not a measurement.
{"formula": "MgZrO3", "space_group": "R3c", "property": "second-order optical susceptibility", "method": {"name": "r²SCAN perturbation theory to third order, for the electrons at low frequency with the ions held", "program": "The DFT code, with our own scripts for the figures over directions", "known_error": "In our tests on 17 crystals with gaps over 1.5 eV in r²SCAN, a main entry was typically 15% from the one measured with infrared light and at worst 3 times it, in NaNO₂, and small entries were far rougher."}, "notes": ["The response has local fields but no excitons, and keeps r²SCAN's own gap, which is about 5.3 eV on its k-mesh, though a mesh can miss the band edges.", "d is half of χ⁽²⁾, in Voigt's notation with x along a and z along c. Symmetry, and Kleinman's at low frequency, gives the entries that aren't listed, and all change sign in the inverted crystal.", "A powder's d is Kurtz and Perry's root mean square over orientations, which ignores phase matching. The largest d is a size, without its sign.", "Miller's ratio is the powder's d over the cube of the mean linear susceptibility.", "The remaining notes are on the crystal's structure and ground state.", "The gap in r²SCAN is typically 20 to 30% too narrow, by our tests."], "caution": "The crystal's structure or ground state is in some doubt; see the notes after the results.", "values": {"powder_d_pm_per_V": 3.56, "largest_d_with_pump_and_harmonic_polarised_alike_pm_per_V": 7.97, "light_polarised_for_that_d": "along c", "d_pm_per_V": {"d33": -7.97, "d22": 2.09, "d31": 0.64}, "refractive_indices_for_light_polarised": {"across c": 2.017, "along c": 1.978}, "miller_ratio_pm_per_V": 0.13}, "structure": {"cell": {"a": 5.288, "c": 14.237}, "sites": [["Mg", "6a", 0, 0, 0], ["Zr", "6a", 0, 0, 0.2119], ["O", "18b", 0.0326, 0.3642, 0.2724]], "relaxed_in": "r²SCAN", "starting_structure": "a calculated one from the Alexandria database"}, "ground_state": {"method": "r²SCAN", "program": "dft", "energy_above_hull_meV_per_atom": 48, "magnetic_order": "none"}, "notes_on_the_results": {"notes": ["The remaining notes are on the crystal's structure and ground state.", "Learned potentials relaxed some other structures of this formula and put them higher, and DFT didn't calculate them, so one may still be lower."]}, "run_times": {"this_property": ["r²SCAN DFPT Raman tensors and χ⁽²⁾ with their ground state (10 atoms, 3×3×3 k-mesh, 4×4×4 k-mesh for the density and further k-points of its own for the field's response): 18 s on 16 vCPUs (AMD EPYC)."]}}